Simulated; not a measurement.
{"formula": "VRu3Ir", "space_group": "P2_1/m", "property": "Mössbauer parameters", "of": {"nucleus": "99Ru"}, "method": {"name": "r²SCAN", "program": "dft", "known_error": "In our tests its isomer shifts missed 11 measured ones by 0.06 mm/s on average, of a range of 1.9."}, "notes": ["The parameters are for atoms at rest. Velocities are for the γ ray of 89.4 keV. The coupling is eQVzz, for the excited level's tabulated quadrupole moment Q of +231 mb (Stone, IAEA, INDC(NDS)-0833, 2021). A site's number counts its element's sites in the structure's order.", "The hyperfine field rests on the calculated magnetic order, leaves out its orbital and dipolar parts, which can be as large, and isn't given as a value. In our tests on two oxides, with parallel spins, it was 0.9 and 2.9 times the measured one.", "The isomer shift is against Ru metal, from the density at the nucleus by a straight line that is fitted to the measured shifts of 11 sites. Four of those are complex ions, which we calculated in salts of our own choice. We haven't compared this nucleus's calculated couplings with measured ones.", "Spin–orbit coupling is left out, which can move the gradients at and beside Ir. In our tests it moved some heavy elements' by next to nothing, and Bi's in Bi₂Se₃ by over half.", "The gradients are those of the magnetic state, whose order, uneven filling of the orbitals or slight distortion can give a site a gradient or an asymmetry that the structure's symmetry forbids.", "Where the asymmetry is near 1, the signs and Vzz's axis say little.", "The remaining notes are on the crystal's structure and ground state.", "r²SCAN can give a metal moments that are too large, or that the real one lacks, and can choose the wrong order."], "caution": "Some of these results are doubtful; see the notes after them.", "structure": {"cell": {"a": 4.656, "b": 4.298, "c": 7.169, "beta": 108.4}, "sites": [["V", "2e", 0.0179, 0.25, 0.3896], ["Ru", "2e", 0.2326, 0.25, 0.7999], ["Ru", "2e", 0.6337, 0.25, 0.5965], ["Ru", "2e", 0.8341, 0.25, 0.9934], ["Ir", "2e", 0.4276, 0.25, 0.2028]], "relaxed_in": "r²SCAN", "starting_structure": "a calculated one from the Alexandria database"}, "values": {"sites": {"Ru1": {"isomer_shift_mm_per_s": -0.01, "quadrupole_coupling_mm_per_s": 0.15, "Vzz_1e21_V_per_m2": 1.89, "asymmetry": 0.99, "contact_hyperfine_field_T": null}, "Ru2": {"isomer_shift_mm_per_s": 0.01, "quadrupole_coupling_mm_per_s": 0.2, "Vzz_1e21_V_per_m2": 2.53, "asymmetry": 0.24, "Vzz_axis": "along its bonds to Ir and Ru", "contact_hyperfine_field_T": null}, "Ru3": {"isomer_shift_mm_per_s": 0.0, "quadrupole_coupling_mm_per_s": -0.07, "Vzz_1e21_V_per_m2": -0.88, "asymmetry": 0.71, "Vzz_axis": "along b", "contact_hyperfine_field_T": null}}, "mean_isomer_shift_mm_per_s": 0.0}, "ground_state": {"method": "r²SCAN", "program": "dft", "energy_above_hull_meV_per_atom": 84, "magnetic_order": "ferromagnetic", "kind_of_order_is_decided_in_this_method": false}, "notes_on_the_results": {"notes": ["At Ru1 the asymmetry is so near 1 that the quadrupole coupling and Vzz have no sign.", "At Ru1 the calculation gives a contact hyperfine field of +0.4 T, counted as positive along the crystal's net spin moment.", "At Ru2 the calculation gives a contact hyperfine field of −1.5 T, counted as positive along the crystal's net spin moment.", "At Ru3 the calculation gives a contact hyperfine field of +0.9 T, counted as positive along the crystal's net spin moment.", "By Löwdin's projections, Ru1's d orbitals hold 7.26 electrons, and dxy + dx²−y² − (dxz + dyz)/2 − dz² is 0.00, with z along the axis of Vzz; Ru2's d orbitals hold 7.26 electrons, and dxy + dx²−y² − (dxz + dyz)/2 − dz² is +0.11, with z along the axis of Vzz; Ru3's d orbitals hold 7.22 electrons, and dxy + dx²−y² − (dxz + dyz)/2 − dz² is +0.06, with z along the axis of Vzz. These counts move charge from anions to cations, so they compare only between sites with like neighbours, and to about 0.03 electron. A positive imbalance makes Vzz more positive, but uneven p orbitals, which aren't counted, often outweigh it.", "The remaining notes are on the crystal's structure and ground state.", "The magnetic order is undecided, since the lowest states are too close to rank with confidence."]}, "run_times": {"this_property": ["r²SCAN single point with electric field gradients, 2 runs (10 atoms, spin-polarised): 3.4 min (1,350 k-points) and 6.3 min (2,808 k-points) on 16 vCPUs (Intel Xeon).", "r²SCAN single point (10 atoms, 720 k-points, spin-polarised): 57 s on 16 vCPUs (AMD EPYC).", "Together these used 2.8 vCPU-hours."]}}